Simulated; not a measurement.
{"property": "capture of carriers at a defect's level", "host": "α-Al₂O₃", "formula": "Al2O3", "space_group": "R-3c", "defect": "As on a site of O", "symbol": "As_O", "level": "(+1/0)", "series": ["Capture at the levels of As_O in α-Al₂O₃", "Capture at the (+1/0) level of As_O in α-Al₂O₃, alone and with a neighbouring defect", "Capture at the (+1/0) level of defects on a site of O in α-Al₂O₃", "Capture at the (+1/0) level of As on an anion's site, in several hosts"], "method": "Every value is calculated by DFT, and not measured, in our plane-wave PAW DFT code. Each is under its method's name: the screened hybrid HSE06; DD-r²SCAN, which is r²SCAN with a share of 1/ε∞ = 0.322 of unscreened exact exchange; the middle-range hybrid HISS; or plain r²SCAN, whose gap is too narrow. The cell has 190 sites, on r²SCAN's lattice, with one mean-value k-point and smooth cutoffs centred on 510 eV (HSE06 and HISS) and 540 eV (DD-r²SCAN and r²SCAN). Each charge's start came from a search of many sites, shapes and spins in r²SCAN and HSE06. HSE06 relaxed those starts. To find two states that a downhill path joins, one charge's structure is then given the other charge and relaxed. Each method relaxed both states at those spins, and followed each along the line through the minima, with closed shells kept unpolarised. Lower electronic states were searched for at both minima's structures, and not at the other points. The points take a looser SCF tolerance than the default, which moved a test's energy by under 0.2 meV. Where the carrier leaves its orbital on the defect, the difference of the two curves is extended as a straight line. Levels have Kumagai and Oba's correction (Phys. Rev. B 89, 195205), and count from that method's own band edges. The ions beyond the cell are added, as a second vibration that a point charge displaces, to the relaxation energies, Huang–Rhys factors, light, barriers and cross-sections. Cross-sections follow Alkauskas, Yan and Van de Walle (Phys. Rev. B 90, 075202), on each method's anharmonic curves. All take HSE06's electron–phonon coupling with the bands within 26 meV of the edge, uncorrected for the cell's charge, and a point charge's Sommerfeld factor at HSE06's harmonic mean mass. That analysis is by our own code. There is no spin–orbit coupling, dispersion term, vibrational entropy or narrowing of the gap by vibrations.", "lab_check": {"result": "This kind missed most of the marks that were set before it was compared with measurements. Only its levels passed. The figures are HSE06's, mostly for Si, Ge and GaN, and no gate oxide or silicon nitride was checked.", "levels": "Passed in HSE06 and DD-r²SCAN, and missed in the other two. 55 of 57 were found, and missed by 0.13 eV on average (10% of the gap), and by up to 0.67. DD-r²SCAN's missed by 0.13, HISS's by 0.18 and r²SCAN's by 0.28. Differences within a host missed by 0.14 eV, which is 90% of their mean size, though those over 0.2 eV had the right sign in 93% of pairs. The only three in oxides (Ga₂O₃ and ZnO) were all about 0.4 eV too shallow (34 to 71% of their depth). HSE06's gaps of GaN and AlN are 8% too narrow, and the other hybrids' 5 to 16% too wide. Oxides' gaps may be further off.", "relaxation_energies": "Missed. 20 were too large by 0.17 eV on average (53% of the measured mean), as an offset and not a factor, and the other hybrids' were larger still. In GaN about 0.07 eV of that comes from how the measured ones are defined. Changes within a host were good to 28%, and those over 0.1 eV had the right sign in 96% of pairs. Ten phonon energies were 37% too low, largely as they leave out the ions beyond the cell.", "light": "Missed. All 16 energies were too low, by 0.45 eV on average (17%; DD-r²SCAN's missed by 12% and HISS's by 11%) and by up to 1.3 in ZnO, though changes over 0.2 eV within a host all had the right sign. Ten widths in GaN were within 11% on average, but their order was unreliable.", "cross_sections": "Missed badly. 30 of 44 got a value. The 16 that release under three times their relaxation energy were off by a median factor of 10, and by up to 10⁵. The other 14 were off by a median factor of about 6,000, and by up to 10¹⁰ or more, nearly all too low, as were all 7 at attractive centres.", "barriers": "Missed. The cross-sections' own had a value for only 11, which missed by 0.02 eV on average, or as much as their size. Of the 16 classical barriers on the curves, 8 were under 0.1 eV, and the rest were 0.12 to 2.3 eV. So a high barrier or a small cross-section here doesn't show that the real capture is slow."}, "known_error": "A random sample, of 69 levels of 25 defects, was repeated in HSE06 in a cell about twice as large, at one k-point. In gaps over 2 eV the levels moved by 0.3% of the gap on average, the relaxation energies by 1.5% of their mean and the barriers by 5% of theirs. In narrower gaps those were 1.3%, 7% and 27%, the last mostly in a few cases. Cross-sections typically moved under twofold, but at worst by over 10⁵ (in Ge). By the later, fuller set of those repeats, about one in nine distances between the minima, and one in seven Huang–Rhys factors, moved by 10% or more. Searching 26 crossings in all coordinates changed their barriers by about 20% of their mean, and lowered 5 by over 0.1 eV. In a small cell, VASP's HSE06 repeated 172 sums of the two relaxation energies to 0.3% of their mean in the wider gaps, and to 0.5% in the narrower. In one more it ended in another electronic state, and was 55% higher. A barrier that rests on an extended curve is rough. Searching 47 defects again, with three times the random moves, found a state that was over 0.1 eV lower at 5 of their 154 stable charges (3%), all in oxides.", "definitions": "Q is the mass-weighted distance along the straight line from the higher charge's minimum (x = 0) to the lower's (x = 1). A charge's relaxation energy is its energy at the other's structure above its own minimum. Its phonon energy is from the cell's curvature along Q about that minimum, and its Huang–Rhys factor counts the phonons in its relaxation. A barrier on the curves is the least classical energy at which the two states meet, with the carrier at its band's edge. Tunnelling or a crossing off the line can make a real activation energy far lower, and a repulsive centre's field adds to it. Marcus's is (released − λ)²/4λ, for the mean relaxation energy λ, where the two are within twofold. A capture is inverted if it releases more than the final charge's relaxation energy. Light's energies are vertical ones, between the level and that band's edge. They're given where they lie in the gap and both charges keep the carrier on the defect, and don't show that it glows. A width is at half height, for a Gaussian. It takes one vibration along the line for all those in the cell, and so is narrower than they would give wherever soft and stiff ones both take part. A cross-section is for direct capture by many phonons alone, into one final structure, and is the coefficient over √(3kT/m), with the density-of-states mass. It leaves out capture through excited or hydrogen-like states, other vibrations, Auger capture and light, so a real one can be far larger. The carrier is taken to be in its band, though many oxides trap holes by themselves. A host's atom between the sites, with an empty site beside it, has sometimes just swung aside by about 1 Å, with its bonds whole. A small v is a vacancy.", "notes_with_values_in_HSE06_unless_they_name_another_method": ["Some of these results are doubtful; see the notes after them."], "band_gap_eV": {"HSE06": 8.11, "DD-r²SCAN": 10.15, "HISS": 9.45, "r²SCAN": 7.15}, "level_above_valence_band_eV": {"HSE06": 3.84, "DD-r²SCAN": 4.78, "HISS": 4.45, "r²SCAN": 2.91}, "distance_between_the_minima_u½Å": {"HSE06": 6.72, "DD-r²SCAN": 6.88, "HISS": 6.81, "r²SCAN": 6.53}, "longest_move_of_an_atom_Å": {"HSE06": 0.69, "DD-r²SCAN": 0.69, "HISS": 0.68, "r²SCAN": 0.67}, "part_of_each_relaxation_energy_from_ions_beyond_the_cell_eV": 0.39, "states": [{"charge": 1, "net_spin_μB": 0, "structure_in_HSE06": "One As lies 0.65 Å from a 4-fold site of O, with 1 O at 1.95 Å and 3 Al at 2.21 to 2.28 Å. Of the host's other atoms, these have drawn together: Al–Al from 3.22 to 2.61 Å, O–Al from 3.22 to 2.21 Å and Al–Al from 3.50 to 2.84 Å. Of the host's other atoms, these have drawn apart: Al–O from 1.97 to 2.95 Å and Al–O from 1.97 to 2.63 Å.", "relaxation_energy_eV": {"HSE06": 1.65, "DD-r²SCAN": 1.82, "HISS": 1.82, "r²SCAN": 1.47}, "phonon_energy_meV": {"HSE06": 31, "DD-r²SCAN": 32, "HISS": 32, "r²SCAN": 29}, "Huang_Rhys_factor": {"HSE06": 44.0, "DD-r²SCAN": 48.0, "HISS": 48.0, "r²SCAN": 41.0}}, {"charge": 0, "net_spin_μB": 1, "structure_in_HSE06": "One As lies on a 4-fold site of O, with 4 Al at 2.15 to 2.28 Å and 4 O at 2.73 to 2.77 Å.", "relaxation_energy_eV": {"HSE06": 2.52, "DD-r²SCAN": 2.74, "HISS": 2.75, "r²SCAN": 2.47}, "phonon_energy_meV": {"HSE06": 27, "DD-r²SCAN": 27, "HISS": 27, "r²SCAN": 27}, "Huang_Rhys_factor": {"HSE06": 84.0, "DD-r²SCAN": 90.0, "HISS": 91.0, "r²SCAN": 81.0}}], "electron_capture": {"reaction": "As_O(+1) + e⁻ → As_O(0)", "centre": "attractive", "energy_released_eV": {"HSE06": 4.28, "DD-r²SCAN": 5.37, "HISS": 4.99, "r²SCAN": 4.24}, "Marcus's_barrier_eV": {"HSE06": 0.58, "DD-r²SCAN": 1.05, "HISS": 0.8, "r²SCAN": 0.65}, "emitted_light_eV": {"HSE06": 1.75, "DD-r²SCAN": 2.63, "HISS": 2.24, "r²SCAN": 1.76}, "its_width_at_0_K_eV": {"HSE06": 0.66, "DD-r²SCAN": 0.68, "HISS": 0.68, "r²SCAN": 0.66}, "absorbed_light_that_frees_the_carrier_eV": {"HSE06": 5.92, "DD-r²SCAN": 7.18, "HISS": 6.81, "r²SCAN": 5.7}, "doubts_on_the_cross_section": "With the coupling at As_O(+1) instead, HSE06 gives 2.4e-20 cm². An attractive centre often captures much faster through its hydrogen-like states.", "direct_multiphonon_cross_section_at_300_K_cm²": {"HSE06": 4.1e-19, "DD-r²SCAN": 6e-24, "HISS": 1.8e-21, "r²SCAN": 4.4e-19}, "its_range_among_the_hybrids_in_decades": 4.8, "in_HSE06": {"coupling_eV_per_u½Å": 0.01, "coupling_taken_at": "As_O(0)", "Sommerfeld_factor_at_300_K": 10.0, "coefficient_at_300_K_cm³_per_s": 7.7e-12, "cross_section_cm²": {"150 K": 1.9e-19, "450 K": 1.2e-18}, "its_activation_energy_near_300_K_eV": 0.05}}, "hole_capture": {"reaction": "As_O(0) + h⁺ → As_O(+1)", "centre": "neutral", "energy_released_eV": {"HSE06": 3.84, "DD-r²SCAN": 4.78, "HISS": 4.45, "r²SCAN": 2.91}, "barrier_on_the_curves_eV": {"HSE06": "not found, as the level stops moving", "DD-r²SCAN": "not found, as the level stops moving", "HISS": "not found, as the level stops moving", "r²SCAN": "not found, as the level stops moving"}, "Marcus's_barrier_eV": {"HSE06": 0.37, "DD-r²SCAN": 0.69, "HISS": 0.51, "r²SCAN": 0.11}, "emitted_light_eV": {"HSE06": 2.19, "DD-r²SCAN": 2.97, "HISS": 2.64, "r²SCAN": 1.45}, "its_width_at_0_K_eV": {"HSE06": 0.5, "DD-r²SCAN": 0.5, "HISS": 0.5, "r²SCAN": 0.5}, "absorbed_light_that_frees_the_carrier_eV": {"HSE06": 6.36, "DD-r²SCAN": 7.52, "HISS": 7.21, "r²SCAN": 5.39}, "no_cross_section": "The curves give none."}, "agreement_between_methods": {"the_level_lies": {"in the gap's lower half": "HSE06, DD-r²SCAN, HISS and r²SCAN"}, "the_electron's_capture_is": {"inverted": "HSE06, DD-r²SCAN, HISS and r²SCAN"}, "the_hole's_capture_is": {"inverted": "HSE06, DD-r²SCAN, HISS and r²SCAN"}, "range_of_λ_among_the_hybrids_as_percent_of_its_mean": 9}, "atoms_in_HSE06": {"orbital_that_takes_the_carrier": "By Löwdin's projections at x = 0.5 and one k-point, which can make like atoms differ, it has 56% on As1 (mostly p), 13% on O1 (mostly p) and 7% on Al4 (mostly p), and 0% on the half of the atoms that is furthest from the defect.", "bonds_and_near_distances_that_change_most_Å_from_+1_to_0": ["O1–As1 1.955 → 2.737", "Al1–O2 2.948 → 2.168", "O5–Al1 2.205 → 2.922", "Al1–O1 2.633 → 2.051", "Al4–As1 2.729 → 2.279", "Al5–O1 2.172 → 1.972"], "columns": "atom | place at x = 0, in Å from the defect's middle | move to x = 1, in Å | moments at x = 0 and 1, in μB | Bader charges likewise", "nearest_atoms": ["As1 | 0.00 0.00 0.00 | 0.25 0.09 -0.45 | 0.00 0.54 | -0.90 -1.53", "O1 | -1.13 0.14 1.59 | -0.15 -0.23 0.22 | 0.00 0.03 | -1.53 -1.72", "Al1 | -0.98 -1.98 0.05 | 0.27 0.41 0.48 | 0.00 0.02 | 2.51 2.53", "Al2 | -0.63 1.66 -1.41 | -0.08 0.10 -0.01 | 0.00 0.02 | 2.54 2.53", "Al3 | 2.02 0.00 1.06 | 0.01 -0.05 -0.07 | 0.00 0.05 | 2.55 2.55", "O2 | 1.16 -1.31 1.97 | -0.15 -0.05 -0.12 | 0.00 0.01 | -1.70 -1.72", "O3 | 1.24 1.61 1.77 | -0.03 -0.07 -0.06 | 0.00 0.06 | -1.72 -1.72", "Al4 | 2.04 0.16 -1.80 | -0.02 0.07 -0.07 | 0.00 0.05 | 2.57 2.55", "O4 | 1.14 -1.31 -2.48 | 0.07 -0.05 -0.12 | 0.00 0.06 | -1.71 -1.72", "Al5 | -0.35 -1.30 3.01 | -0.10 0.00 0.11 | 0.00 0.00 | 2.59 2.59", "O5 | -1.91 -3.92 -0.43 | -0.02 -0.12 -0.01 | 0.00 0.00 | -1.73 -1.72"]}, "curves_in_HSE06": {"columns": "x | Q in u½Å | the cell's energy in eV above its own minimum, of As_O(+1) | of As_O(0). Brackets mark a point that the curve leaves out, as one charge's electrons are changing their state there or before it, and a dash one that wasn't obtained.", "points": ["-0.53 | -3.55 | 2.655 | (6.952)", "-0.42 | -2.80 | 1.446 | 5.452", "-0.30 | -2.00 | 0.634 | 4.164", "-0.20 | -1.35 | 0.256 | 3.349", "0.00 | 0.00 | 0.000 | 2.128", "0.17 | 1.12 | 0.110 | 1.447", "0.33 | 2.24 | 0.348 | 0.955", "0.50 | 3.36 | 0.616 | 0.583", "0.67 | 4.48 | 0.859 | 0.294", "0.83 | 5.60 | 1.060 | 0.086", "1.00 | 6.72 | 1.252 | 0.000", "1.22 | 8.21 | 1.669 | 0.230", "1.35 | 9.05 | 2.115 | 0.636", "1.49 | 10.01 | 2.930 | 1.437", "1.63 | 10.93 | 4.129 | 2.641"]}, "host_crystal": {"primitive_cell_Å": ["-4.7596 0.0000 0.0000", "2.3798 -4.1219 0.0000", "-2.3798 1.3740 4.3321"], "supercell_matrix": [[-2, -3, -1], [0, 2, -1], [3, 0, -1]], "nearest_image_Å": 12.7, "means_over_directions_in_r²SCAN": {"optical_permittivity": 3.1, "static_permittivity": 10.1, "mean_longitudinal_optical_phonon_meV": 108}, "masses_of_one_band_and_valley_in_HSE06": {"electron": {"density_of_states": 0.38, "harmonic_mean": 0.38}, "hole": {"density_of_states": 2.1, "harmonic_mean": 0.9}}}, "notes_on_the_results": {"notes_with_values_in_HSE06_unless_they_name_another_method": ["At the other charge's structure As_O(+1) has a lower electronic state than the one whose values are given: by 0.05 eV in HSE06 (net spin 0 μB), 0.15 eV in DD-r²SCAN (net spin 0 μB), 0.08 eV in HISS (net spin 0 μB) and 0.09 eV in r²SCAN (net spin 0 μB).", "In HSE06, DD-r²SCAN, HISS and r²SCAN the level stops moving along the line before it reaches the valence band. An excited state, which an extended curve may follow, or other motions could still take it there, so this doesn't show that holes are captured slowly.", "In HSE06, DD-r²SCAN, HISS and r²SCAN an atom moves by over 0.6 Å, so one straight vibration describes the change only roughly."]}, "run_times": ["HSE06 relaxation and search for lower electronic states in our DFT code, 3 runs (190 atoms): 21 to 32 s each on one H100.", "HSE06 in our DFT code: both charges' relaxations, the points of both curves, and the searches for lower electronic states (190 atoms): 189 s on one H100.", "HSE06 relaxation of the perfect supercell, and band edges in the primitive cell, in our DFT code (190 atoms): 22 s on one H200.", "HSE06 electron–phonon couplings with the band edges in our DFT code (190 atoms): 108 s on one H100.", "DD-r²SCAN in our DFT code: both charges' relaxations, the points of both curves, and the searches for lower electronic states (190 atoms): 276 s on one H100.", "DD-r²SCAN relaxation of the perfect supercell, and band edges in the primitive cell, in our DFT code (190 atoms): 14 s on one H200.", "HISS in our DFT code: both charges' relaxations, the points of both curves, and the searches for lower electronic states (190 atoms): 252 s on one H100.", "HISS relaxation of the perfect supercell, and band edges in the primitive cell, in our DFT code (190 atoms): 28 s on one H200.", "r²SCAN in our DFT code: both charges' relaxations, the points of both curves, and the searches for lower electronic states (190 atoms): 815 s on 32 vCPUs (AMD EPYC 9755).", "r²SCAN relaxation of the perfect supercell, and band edges in the primitive cell, in our DFT code (190 atoms): 12 s on 32 vCPUs (AMD EPYC)."]}